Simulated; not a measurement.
{"material": "amorphous SiO₂ on monolayer MoTe₂", "family": "amorphous insulators on monolayer channels", "design": {"channel": "MoTe2", "host": "Si", "guest": null, "share": 0.2, "nitrogen": 0}, "what": "one periodic stack of amorphous SiO₂ and monolayer MoTe₂, with two interfaces", "formula": "Mo12H8O110Si53Te24", "method": "A stack is periodic, with one perfect trigonal prismatic sheet of 12 formula units between the two faces of a film of the insulator. The film was melted and quenched alone by the learned potential PET-MAD, with every mass set to 25 u, and four hydrogens on each face, which extra anions balance (two H₂O in an oxide). Restraints kept it within 21 Å, the anions apart, and each hydrogen on an anion near its face. That potential, with D3's dispersion, laid the sheet on the film and set the stack's height. Then r²SCAN+rVV10 relaxed its atoms for up to about eight steps at Γ, and r²SCAN at one other k-point lined up the sheet and the film's middle by the potentials at their atoms. The insulator's edges are medians over 6 cells of the glass alone, which PET-MAD quenched and r²SCAN relaxed. They are from PBE0 with 1/ε∞ of exact exchange, in one snapshot of PET-MAD's zero-point and 300 K vibrations. The sheet is cut from the 2H crystal, as r²SCAN+rVV10 relaxes that. Its edges are the free sheet's in HSE06, each moved as spin–orbit coupling moves r²SCAN's. The code is our DFT code, but for the crystal, the spin–orbit shifts and the glass's ε∞, which are VASP's.", "check_against_measurements": {"summary": "This method failed its check, against 20 barriers for holes by photoemission on MoS₂ and WS₂ of one or more layers. A change of insulator was 1.31 eV off (root mean square), where 0.5 was allowed and predicting no change gives 1.28. The values were 1.0 eV off, and the worst, one each of TiO₂ and ZnO, 2.5 eV. Three changes of channel on silica were 0.95 eV off, against 0.57. Six conduction edges by internal photoemission were from 0.4 eV too low to 1.4 eV too high. These figures are from before hydrogen was tethered to the anions in the melt. The channel's gap, which the barrier for electrons subtracts, is unchecked, as are the density, the permittivity and the bonds.", "properties": {}}, "caveats": ["The barriers rest on the dipoles of the film's faces, which the potential and the assumed amount of hydrogen set, and the standard errors leave that out. The potential feels no long-range field, and nothing keeps a film unpolarised. So a stack's barriers are for the film's middle, between faces whose own can differ by 2 eV. An insulator that is grown on a sheet may meet it quite differently, and its screening of the sheet's gap isn't included.", "A stack has a gap if r²SCAN gives it over 0.3 eV at its one k-point. The others are averaged in, and the mean is unsound if they are the majority.", "By our own rule, a cell is partly crystallised if its cations' strongest Bragg peak is over half a perfect crystal's. Glassy ones have 0.15 to 0.4 of it, and some lie between.", "The hybrid's gaps of these glasses can miss those of real films by about 2 eV either way. Silica's is 9.9 eV against a measured 8.9 (Afanas'ev and Stesmans, 2000).", "The quick quench leaves defects in some films, such as molecules of water, or silicon with under four anions."], "against_photoemission": "In this design's estimate for four sheets, against channels of more than one layer, the insulator's conduction edge over the channel's valence edge is 0.44 eV below one group's measured value.", "this_stack": {"electron_barrier_ev": 2.816, "hole_barrier_ev": 5.64, "r2scan_gap_at_one_k_point_ev": 1.527}, "mean_of_all_stacks": {"electron_barrier_ev": 2.482, "hole_barrier_ev": 5.974, "percent_with_a_gap": 100.0}, "partly_crystallised": false, "strongest_bragg_peak_of_the_cations": 0.206, "closest_pair_across_without_hydrogen": {"atoms": "Te–O", "angstrom": 3.29}, "hydrogens_on_no_anion": 0, "oxygens_with_two_or_more_hydrogens": 0, "silicons_with_under_four_anions": 0, "quench_ps": 13.8, "structure_from_learned_potential": {"lattice_angstrom": [[12.271, 0.0, 0.0], [-6.135, 10.627, 0.0], [0.0, 0.0, 29.574]], "sites_fractional": [["Mo", 0.1684, 0.6713, 0.0551], ["Te", 0.8345, 0.3384, 0.9949], ["Te", 0.8351, 0.3371, 0.1161], ["Mo", 0.3352, 0.0058, 0.0556], ["Te", 0.0014, 0.6711, 0.995], ["Te", 0.0033, 0.6724, 0.1165], ["Mo", 0.1688, 0.171, 0.0554], ["Te", 0.8349, 0.838, 0.995], ["Te", 0.8345, 0.8381, 0.1164], ["Mo", 0.3345, 0.5041, 0.0542], ["Te", 0.0025, 0.1714, 0.9945], ["Te", 0.0012, 0.1714, 0.1155], ["Mo", 0.5033, 0.8386, 0.0543], ["Te", 0.1681, 0.5051, 0.9937], ["Te", 0.1688, 0.5048, 0.1154], ["Mo", 0.5015, 0.3376, 0.0558], ["Te", 0.168, 0.004, 0.9948], ["Te", 0.1685, 0.0044, 0.1166], ["Mo", 0.6683, 0.6712, 0.0555], ["Te", 0.3356, 0.3368, 0.9942], ["Te", 0.3345, 0.3385, 0.1158], ["Mo", 0.8349, 0.0047, 0.0552], ["Te", 0.5023, 0.6705, 0.9937], ["Te", 0.4998, 0.6712, 0.1146], ["Mo", 0.6679, 0.171, 0.0554], ["Te", 0.3353, 0.8394, 0.9951], ["Te", 0.3369, 0.8379, 0.1148], ["Mo", 0.8354, 0.505, 0.0562], ["Te", 0.5014, 0.1713, 0.9945], ["Te", 0.5018, 0.1711, 0.1164], ["Mo", 0.0018, 0.8382, 0.0559], ["Te", 0.6679, 0.5032, 0.9956], ["Te", 0.6683, 0.5054, 0.1167], ["Mo", 0.002, 0.3386, 0.0549], ["Te", 0.6696, 0.0058, 0.994], ["Te", 0.6678, 0.0037, 0.1159], ["Si", 0.2325, 0.3647, 0.5505], ["O", 0.4097, 0.5718, 0.3703], ["O", 0.3035, 0.4245, 0.5976], ["O", 0.7044, 0.2469, 0.8615], ["Si", 0.2252, 0.0556, 0.4959], ["O", 0.1895, 0.6951, 0.5965], ["O", 0.9527, 0.5774, 0.7717], ["O", 0.9068, 0.038, 0.7989], ["Si", 0.2986, 0.7154, 0.8439], ["O", 0.6306, 0.2553, 0.2967], ["O", 0.5517, 0.0594, 0.5189], ["O", 0.9827, 0.0339, 0.4901], ["Si", 0.4806, 0.3893, 0.8585], ["Si", 0.8266, 0.3126, 0.4028], ["O", 0.1216, 0.6331, 0.6827], ["Si", 0.9631, 0.5106, 0.4719], ["O", 0.932, 0.6236, 0.4744], ["O", 0.8166, 0.022, 0.6509], ["O", 0.183, 0.8219, 0.7385], ["O", 0.7491, 0.7973, 0.6092], ["O", 0.9952, 0.4982, 0.5244], ["O", 0.0689, 0.9328, 0.7982], ["O", 0.9637, 0.8323, 0.331], ["Si", 0.8046, 0.2685, 0.6083], ["O", 0.6112, 0.6668, 0.2106], ["O", 0.8425, 0.084, 0.3169], ["O", 0.5645, 0.6444, 0.2969], ["O", 0.7977, 0.7198, 0.2655], ["Si", 0.8401, 0.1298, 0.6877], ["O", 0.1317, 0.9907, 0.7177], ["Si", 0.5438, 0.6024, 0.3499], ["O", 0.8511, 0.375, 0.453], ["O", 0.8847, 0.7932, 0.4999], ["O", 0.1093, 0.6369, 0.3454], ["Si", 0.4406, 0.8086, 0.5624], ["O", 0.5182, 0.0617, 0.3347], ["Si", 0.8604, 0.9382, 0.6221], ["O", 0.4435, 0.0346, 0.8706], ["O", 0.1715, 0.4775, 0.3769], ["O", 0.4625, 0.0666, 0.2417], ["Si", 0.6706, 0.7277, 0.2595], ["O", 0.0347, 0.7808, 0.2531], ["Si", 0.0841, 0.7393, 0.5997], ["O", 0.1414, 0.3804, 0.8459], ["O", 0.7682, 0.5638, 0.8198], ["Si", 0.941, 0.8211, 0.2773], ["Si", 0.3288, 0.3348, 0.4645], ["O", 0.4966, 0.4665, 0.7183], ["O", 0.1534, 0.1751, 0.2959], ["Si", 0.6417, 0.5895, 0.7254], ["O", 0.1217, 0.9341, 0.4686], ["O", 0.8515, 0.8081, 0.8284], ["O", 0.5416, 0.4696, 0.3542], ["O", 0.36, 0.8233, 0.5215], ["O", 0.5962, 0.8927, 0.5518], ["Si", 0.9783, 0.9094, 0.4675], ["Si", 0.8716, 0.1267, 0.7676], ["O", 0.3408, 0.8021, 0.37], ["Si", 0.4094, 0.9864, 0.8162], ["O", 0.6543, 0.0506, 0.2652], ["Si", 0.1057, 0.7554, 0.6919], ["O", 0.1621, 0.6337, 0.8194], ["O", 0.9649, 0.1868, 0.7224], ["Si", 0.4381, 0.3419, 0.3797], ["O", 0.4658, 0.2324, 0.365], ["Si", 0.9298, 0.919, 0.7917], ["Si", 0.1735, 0.9389, 0.7621], ["Si", 0.5658, 0.1052, 0.2818], ["O", 0.8622, 0.2231, 0.8031], ["O", 0.1513, 0.0429, 0.366], ["O", 0.4065, 0.9193, 0.4446], ["O", 0.3345, 0.6592, 0.4355], ["O", 0.2511, 0.1814, 0.4673], ["Si", 0.8093, 0.5309, 0.6003], ["O", 0.5691, 0.504, 0.8916], ["O", 0.5202, 0.6039, 0.6272], ["Si", 0.6684, 0.6639, 0.6345], ["Si", 0.1233, 0.0794, 0.2543], ["O", 0.8371, 0.2423, 0.6595], ["O", 0.4978, 0.2678, 0.8692], ["O", 0.3966, 0.6642, 0.5712], ["Si", 0.2905, 0.4648, 0.8382], ["O", 0.2984, 0.0016, 0.7929], ["O", 0.0462, 0.7695, 0.5508], ["Si", 0.5525, 0.1783, 0.8522], ["O", 0.3449, 0.0406, 0.503], ["O", 0.0352, 0.1689, 0.3723], ["O", 0.3456, 0.6141, 0.8516], ["O", 0.9085, 0.2887, 0.5697], ["O", 0.7072, 0.5574, 0.6252], ["O", 0.1588, 0.05, 0.5443], ["O", 0.9708, 0.7476, 0.7019], ["O", 0.5554, 0.8459, 0.4166], ["O", 0.2994, 0.595, 0.65], ["Si", 0.4689, 0.4871, 0.771], ["O", 0.8886, 0.8815, 0.7393], ["O", 0.4574, 0.9233, 0.5975], ["O", 0.8459, 0.1925, 0.3994], ["Si", 0.408, 0.8055, 0.4176], ["O", 0.7526, 0.3604, 0.7828], ["O", 0.2486, 0.8411, 0.213], ["O", 0.7476, 0.0665, 0.7329], ["Si", 0.051, 0.8959, 0.3754], ["O", 0.9811, 0.9605, 0.2574], ["O", 0.6847, 0.2691, 0.3876], ["O", 0.0701, 0.466, 0.6131], ["O", 0.8151, 0.6723, 0.901], ["Si", 0.1583, 0.172, 0.3508], ["Si", 0.0422, 0.0781, 0.5416], ["O", 0.4519, 0.3681, 0.434], ["O", 0.3476, 0.3891, 0.8663], ["O", 0.9949, 0.6913, 0.8496], ["Si", 0.7985, 0.5075, 0.7741], ["O", 0.1399, 0.8358, 0.3842], ["O", 0.1123, 0.225, 0.5538], ["O", 0.0727, 0.5582, 0.434], ["O", 0.2834, 0.7653, 0.8931], ["Si", 0.918, 0.6902, 0.5194], ["O", 0.9512, 0.6217, 0.6187], ["O", 0.6932, 0.6963, 0.6879], ["Si", 0.7115, 0.9778, 0.2935], ["O", 0.1409, 0.8342, 0.6432], ["Si", 0.5784, 0.2108, 0.3494], ["Si", 0.1862, 0.8723, 0.2556], ["O", 0.9275, 0.0066, 0.5759], ["O", 0.2916, 0.2915, 0.3656], ["O", 0.2406, 0.8551, 0.3027], ["O", 0.3858, 0.8435, 0.8139], ["Si", 0.0351, 0.4232, 0.56], ["Si", 0.0695, 0.5231, 0.3806], ["O", 0.1453, 0.1609, 0.2084], ["O", 0.6544, 0.7212, 0.3774], ["O", 0.6816, 0.1385, 0.5945], ["O", 0.9371, 0.4434, 0.8423], ["O", 0.5355, 0.1181, 0.8004], ["O", 0.7376, 0.5354, 0.7314], ["O", 0.159, 0.4378, 0.5351], ["Si", 0.2103, 0.7852, 0.3511], ["Si", 0.8835, 0.1049, 0.3706], ["O", 0.4988, 0.3998, 0.8041], ["O", 0.7776, 0.3863, 0.6068], ["O", 0.3368, 0.474, 0.7854], ["O", 0.2164, 0.0196, 0.2527], ["O", 0.9499, 0.8777, 0.4143], ["O", 0.9273, 0.4166, 0.368], ["Si", 0.4152, 0.9606, 0.4968], ["O", 0.6209, 0.8919, 0.3338], ["Si", 0.9868, 0.8882, 0.701], ["Si", 0.0156, 0.5884, 0.8213], ["O", 0.2712, 0.4149, 0.4407], ["Si", 0.66, 0.8563, 0.3819], ["O", 0.9638, 0.9278, 0.6524], ["Si", 0.8603, 0.6901, 0.8483], ["Si", 0.5858, 0.0179, 0.567], ["O", 0.7169, 0.8774, 0.2593], ["Si", 0.3824, 0.5706, 0.6124], ["O", 0.8085, 0.5774, 0.5488], ["Si", 0.1717, 0.5963, 0.6373], ["O", 0.3431, 0.3788, 0.5169], ["Si", 0.2978, 0.5306, 0.4073], ["O", 0.5981, 0.6289, 0.7725], ["Si", 0.8135, 0.3142, 0.8222], ["O", 0.8012, 0.9668, 0.3938], ["H", 0.3391, 0.8948, 0.2131], ["H", 0.4026, 0.0956, 0.245], ["H", 0.5213, 0.6138, 0.2106], ["H", 0.1463, 0.2388, 0.2133], ["H", 0.0853, 0.413, 0.8412], ["H", 0.3307, 0.8558, 0.8967], ["H", 0.6594, 0.5424, 0.8943], ["H", 0.8712, 0.6606, 0.9208]]}, "structure_after_r2scan": {"lattice_angstrom": [[12.271, 0.0, 0.0], [-6.135, 10.627, 0.0], [0.0, 0.0, 29.574]], "sites_fractional": [["Mo", 0.18, 0.6789, 0.0508], ["Te", 0.8466, 0.3478, 0.9907], ["Te", 0.8475, 0.3468, 0.1122], ["Mo", 0.3469, 0.0162, 0.0513], ["Te", 0.0126, 0.6802, 0.9909], ["Te", 0.0154, 0.6813, 0.1124], ["Mo", 0.1804, 0.1793, 0.0514], ["Te", 0.8474, 0.8483, 0.9911], ["Te", 0.8477, 0.848, 0.1123], ["Mo", 0.3453, 0.5135, 0.0505], ["Te", 0.0143, 0.1811, 0.9905], ["Te", 0.0135, 0.1819, 0.1113], ["Mo", 0.5179, 0.8494, 0.0503], ["Te", 0.1802, 0.5138, 0.9891], ["Te", 0.1807, 0.5144, 0.112], ["Mo", 0.514, 0.3473, 0.0522], ["Te", 0.1804, 0.0142, 0.99], ["Te", 0.181, 0.0139, 0.1127], ["Mo", 0.6809, 0.6799, 0.0516], ["Te", 0.3473, 0.346, 0.9906], ["Te", 0.346, 0.3478, 0.1121], ["Mo", 0.8462, 0.0148, 0.0513], ["Te", 0.5151, 0.6801, 0.9898], ["Te", 0.5122, 0.6806, 0.1104], ["Mo", 0.6802, 0.1795, 0.0515], ["Te", 0.3491, 0.8496, 0.9917], ["Te", 0.3496, 0.8478, 0.1104], ["Mo", 0.8467, 0.5139, 0.0521], ["Te", 0.5146, 0.1821, 0.9907], ["Te", 0.5138, 0.1803, 0.1127], ["Mo", 0.0153, 0.8486, 0.0515], ["Te", 0.6794, 0.5117, 0.992], ["Te", 0.6807, 0.5143, 0.1132], ["Mo", 0.0151, 0.3493, 0.0509], ["Te", 0.6825, 0.0161, 0.9895], ["Te", 0.6804, 0.0137, 0.1126], ["Si", 0.2342, 0.3665, 0.552], ["O", 0.4135, 0.5744, 0.372], ["O", 0.3032, 0.4266, 0.5993], ["O", 0.6932, 0.2443, 0.8614], ["Si", 0.229, 0.0584, 0.4974], ["O", 0.19, 0.6975, 0.599], ["O", 0.9364, 0.5612, 0.7661], ["O", 0.8878, 0.0275, 0.8], ["Si", 0.2751, 0.6998, 0.8437], ["O", 0.635, 0.257, 0.2997], ["O", 0.5546, 0.0595, 0.5194], ["O", 0.988, 0.0369, 0.4914], ["Si", 0.4668, 0.3822, 0.856], ["Si", 0.8319, 0.314, 0.4048], ["O", 0.1192, 0.6319, 0.6847], ["Si", 0.9677, 0.5142, 0.4736], ["O", 0.936, 0.6269, 0.4762], ["O", 0.8172, 0.023, 0.6512], ["O", 0.1703, 0.814, 0.7428], ["O", 0.7544, 0.7988, 0.6109], ["O", 0.9991, 0.5024, 0.5263], ["O", 0.0542, 0.9297, 0.8001], ["O", 0.9713, 0.8292, 0.3339], ["Si", 0.8055, 0.2694, 0.6093], ["O", 0.626, 0.6674, 0.2118], ["O", 0.8451, 0.0841, 0.3192], ["O", 0.5674, 0.647, 0.2987], ["O", 0.8004, 0.7206, 0.2709], ["Si", 0.8364, 0.1282, 0.6886], ["O", 0.1302, 0.988, 0.7211], ["Si", 0.5474, 0.6046, 0.3512], ["O", 0.8568, 0.3776, 0.455], ["O", 0.8876, 0.7959, 0.5016], ["O", 0.1122, 0.6397, 0.347], ["Si", 0.4395, 0.8094, 0.563], ["O", 0.5212, 0.063, 0.3375], ["Si", 0.8642, 0.9407, 0.6233], ["O", 0.4368, 0.0322, 0.8751], ["O", 0.1748, 0.4803, 0.3786], ["O", 0.4652, 0.0687, 0.2446], ["Si", 0.6745, 0.7282, 0.261], ["O", 0.0377, 0.7815, 0.2549], ["Si", 0.0834, 0.74, 0.6024], ["O", 0.1255, 0.3678, 0.8427], ["O", 0.755, 0.5504, 0.8164], ["Si", 0.9451, 0.8209, 0.2802], ["Si", 0.3317, 0.3374, 0.466], ["O", 0.4808, 0.4624, 0.716], ["O", 0.1595, 0.1769, 0.2973], ["Si", 0.6273, 0.5801, 0.7248], ["O", 0.1252, 0.935, 0.4711], ["O", 0.8317, 0.7924, 0.8243], ["O", 0.5449, 0.4716, 0.3564], ["O", 0.3605, 0.8249, 0.5216], ["O", 0.5957, 0.8915, 0.5533], ["Si", 0.9822, 0.9113, 0.469], ["Si", 0.8587, 0.1194, 0.7685], ["O", 0.3455, 0.8017, 0.3708], ["Si", 0.3958, 0.9759, 0.8224], ["O", 0.6566, 0.0521, 0.2681], ["Si", 0.0993, 0.7517, 0.6949], ["O", 0.1493, 0.6221, 0.8126], ["O", 0.9572, 0.1817, 0.7247], ["Si", 0.442, 0.344, 0.3818], ["O", 0.4713, 0.2349, 0.3683], ["Si", 0.9143, 0.9115, 0.7916], ["Si", 0.1623, 0.9318, 0.7669], ["Si", 0.5682, 0.1069, 0.2843], ["O", 0.8473, 0.2136, 0.8039], ["O", 0.157, 0.0441, 0.3677], ["O", 0.4102, 0.9222, 0.445], ["O", 0.3374, 0.6613, 0.4373], ["O", 0.254, 0.1838, 0.4689], ["Si", 0.8088, 0.5312, 0.6016], ["O", 0.5593, 0.5038, 0.8853], ["O", 0.5222, 0.6084, 0.6256], ["Si", 0.669, 0.6651, 0.6354], ["Si", 0.1258, 0.0794, 0.2557], ["O", 0.8374, 0.2431, 0.6605], ["O", 0.486, 0.2633, 0.8678], ["O", 0.3918, 0.6646, 0.5722], ["Si", 0.275, 0.4557, 0.837], ["O", 0.2805, 0.9869, 0.8005], ["O", 0.0466, 0.7715, 0.5536], ["Si", 0.5408, 0.1723, 0.8536], ["O", 0.3497, 0.0445, 0.5038], ["O", 0.0396, 0.1687, 0.3739], ["O", 0.3276, 0.6031, 0.8517], ["O", 0.9106, 0.2914, 0.571], ["O", 0.7065, 0.5577, 0.6261], ["O", 0.163, 0.0526, 0.5459], ["O", 0.9647, 0.7472, 0.7028], ["O", 0.5592, 0.8466, 0.4191], ["O", 0.3018, 0.5985, 0.6519], ["Si", 0.4525, 0.4783, 0.7694], ["O", 0.8841, 0.8854, 0.7379], ["O", 0.4567, 0.9246, 0.5977], ["O", 0.853, 0.1951, 0.4017], ["Si", 0.412, 0.8069, 0.4187], ["O", 0.7363, 0.3461, 0.7803], ["O", 0.248, 0.8385, 0.214], ["O", 0.7386, 0.0627, 0.732], ["Si", 0.0584, 0.8971, 0.3774], ["O", 0.9837, 0.9615, 0.2624], ["O", 0.6893, 0.2687, 0.3903], ["O", 0.0736, 0.4682, 0.6145], ["O", 0.8087, 0.6614, 0.8974], ["Si", 0.1629, 0.1725, 0.3519], ["Si", 0.0459, 0.08, 0.5429], ["O", 0.4558, 0.3713, 0.4362], ["O", 0.3338, 0.3812, 0.8643], ["O", 0.9847, 0.6861, 0.8415], ["Si", 0.7827, 0.4929, 0.7708], ["O", 0.1492, 0.8394, 0.3872], ["O", 0.115, 0.2265, 0.5556], ["O", 0.0769, 0.5624, 0.4356], ["O", 0.2254, 0.7298, 0.89], ["Si", 0.9205, 0.6927, 0.5212], ["O", 0.9503, 0.6207, 0.6205], ["O", 0.6853, 0.6926, 0.6891], ["Si", 0.7137, 0.978, 0.2956], ["O", 0.1385, 0.833, 0.6464], ["Si", 0.5825, 0.212, 0.3521], ["Si", 0.1893, 0.8731, 0.2565], ["O", 0.9302, 0.008, 0.5768], ["O", 0.2952, 0.2923, 0.368], ["O", 0.244, 0.857, 0.3041], ["O", 0.3739, 0.8341, 0.8193], ["Si", 0.0376, 0.4257, 0.5615], ["Si", 0.073, 0.5263, 0.3821], ["O", 0.1463, 0.1536, 0.2088], ["O", 0.6579, 0.7221, 0.3795], ["O", 0.6838, 0.1382, 0.5951], ["O", 0.9247, 0.4374, 0.839], ["O", 0.5191, 0.1048, 0.8027], ["O", 0.7191, 0.5206, 0.7286], ["O", 0.1599, 0.4381, 0.536], ["Si", 0.2155, 0.7878, 0.3523], ["Si", 0.8881, 0.1057, 0.3725], ["O", 0.4787, 0.386, 0.801], ["O", 0.7769, 0.3862, 0.6075], ["O", 0.3224, 0.4687, 0.784], ["O", 0.2193, 0.0202, 0.2546], ["O", 0.9559, 0.8797, 0.416], ["O", 0.931, 0.4188, 0.3699], ["Si", 0.4179, 0.9628, 0.497], ["O", 0.6243, 0.8936, 0.3366], ["Si", 0.9869, 0.8906, 0.7023], ["Si", 0.0033, 0.5791, 0.8155], ["O", 0.2743, 0.4173, 0.4422], ["Si", 0.664, 0.8574, 0.3842], ["O", 0.9699, 0.9337, 0.6533], ["Si", 0.8473, 0.6781, 0.8444], ["Si", 0.5867, 0.018, 0.5679], ["O", 0.7173, 0.8776, 0.2613], ["Si", 0.3823, 0.5731, 0.6136], ["O", 0.8102, 0.5792, 0.5502], ["Si", 0.1728, 0.5982, 0.6395], ["O", 0.3452, 0.3811, 0.5185], ["Si", 0.3015, 0.5333, 0.4087], ["O", 0.5849, 0.6177, 0.7722], ["Si", 0.7992, 0.3068, 0.8213], ["O", 0.8052, 0.9681, 0.3964], ["H", 0.3379, 0.8903, 0.2105], ["H", 0.4053, 0.098, 0.2465], ["H", 0.5603, 0.6744, 0.1966], ["H", 0.1047, 0.2014, 0.2037], ["H", 0.068, 0.3995, 0.8408], ["H", 0.2841, 0.7903, 0.9114], ["H", 0.6458, 0.5314, 0.8928], ["H", 0.8683, 0.6554, 0.9172]]}, "definitions": "The barrier for holes is the channel's valence edge less the insulator's, and that for electrons is the insulator's conduction edge less the channel's. By our own rule, the glass's valence edge passes over one filled level for every 20 anions, which in oxides usually puts it 0.2 to 0.7 eV under the highest, and with nitrogen can put it further. Its conduction edge passes over up to as many empty levels that are spread over fewer than ten atoms.", "run_times": ["r²SCAN and HSE06 on the channel in our DFT code, 2 runs (3 to 12 atoms): 17 to 235 s each on 16 vCPUs (AMD EPYC, Intel Xeon).", "melt, quench and vibrations of the glass with PET-MAD, 6 runs (117 atoms): 2,438 to 2,602 s each on 4 vCPUs (AMD EPYC).", "r²SCAN relaxation of the glass in our DFT code, 6 runs (117 atoms): 114 to 294 s each on 16 vCPUs (AMD EPYC, Intel Xeon).", "levels of the glass in our DFT code, once with HSE06 and twice with dielectric-dependent PBE0, 6 runs (117 atoms): 205 to 374 s each on 16 vCPUs (AMD EPYC, Intel Xeon).", "melt and quench of the film with PET-MAD, 16 runs (171 atoms): 975 to 2,880 s each on 4 vCPUs (AMD EPYC, Intel Xeon).", "relaxation of the sheet on the film with PET-MAD and D3, 16 runs (207 atoms): 153 to 1,150 s each on 4 vCPUs (AMD EPYC, Intel Xeon).", "r²SCAN+rVV10 relaxation of the stack in our DFT code, 16 runs (207 atoms): 90 to 247 s each on 16 vCPUs (AMD EPYC, Intel Xeon)."]}